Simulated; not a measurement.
{"formula": "Ba6SnTe3I2", "space_group": "C2/m", "property": "electric field gradients and quadrupole couplings", "method": {"name": "r²SCAN+rVV10", "program": "dft", "known_error": "In our tests on 74 crystals, 83 quadrupole couplings of various elements lay typically 10% from the measured ones, and within 25% four times in five, though small ones can be far off."}, "notes": ["The gradients are for atoms at rest. Vzz is the tensor's principal value of largest size. A coupling is the size of eQVzz/h, for the isotope's tabulated quadrupole moment Q (Stone, IAEA, INDC(NDS)-0833, 2021). A site's number counts its element's sites in the structure's order.", "Spin–orbit coupling is left out, which can move the gradients at and beside Sn, Te and I. In our tests it moved some heavy elements' by next to nothing, and Bi's in Bi₂Se₃ by over half."], "caution": "The crystal's structure or ground state is in some doubt; see the notes after the results.", "values": {"sites": {"Ba1": {"Vzz_1e21_V_per_m2": -8.83, "asymmetry": 0.2, "isotope": "137Ba", "quadrupole_coupling_size_MHz": 50.4, "highest_NQR_line_MHz": 25.3}, "Ba2": {"Vzz_1e21_V_per_m2": -9.11, "asymmetry": 0.22, "isotope": "137Ba", "quadrupole_coupling_size_MHz": 52.0, "highest_NQR_line_MHz": 26.2}, "Sn": {"Vzz_1e21_V_per_m2": -2.75, "asymmetry": 0.24}, "Te1": {"Vzz_1e21_V_per_m2": 6.59, "asymmetry": 0.35}, "Te2": {"Vzz_1e21_V_per_m2": -3.15, "asymmetry": 0.53}, "I": {"Vzz_1e21_V_per_m2": 1.03, "asymmetry": 0.14, "Vzz_axis": "at 78° to its shortest bond (to Ba)", "isotope": "127I", "quadrupole_coupling_size_MHz": 17.1, "highest_NQR_line_MHz": 5.12}}}, "structure": {"cell": {"a": 8.685, "b": 14.979, "c": 8.633, "beta": 109.33}, "sites": [["Ba", "4i", 0.2269, 0, 0.7412], ["Ba", "8j", 0.2427, 0.1575, 0.2555], ["Sn", "2a", 0, 0, 0], ["Te", "2d", 0, 0.5, 0.5], ["Te", "4h", 0, 0.1744, 0.5], ["I", "4g", 0, 0.3349, 0]], "relaxed_in": "r²SCAN+rVV10", "starting_structure": "a calculated one from the Alexandria database"}, "ground_state": {"method": "r²SCAN+rVV10", "program": "dft", "energy_above_hull_meV_per_atom": 4, "magnetic_order": "none"}, "notes_on_the_results": {"notes": ["By Löwdin's projections, I's p orbital along the axis of Vzz holds 1.77 electrons, and the two across it 1.77 each on average. These counts move charge from anions to cations, so they compare only between sites with like neighbours, and to about 0.03 electron. In our tests an imbalance of under 0.2 electron followed the gradient poorly.", "The remaining notes are on the crystal's structure and ground state.", "In r²SCAN+rVV10, a gap as narrow as this crystal's is often half the real one, or less."]}, "run_times": {"this_property": ["r²SCAN+rVV10 single point with electric field gradients (12 atoms, 80 k-points): 14 s on 16 vCPUs (Intel Xeon).", "r²SCAN+rVV10 single point (12 atoms, 80 k-points): 19 s on 16 vCPUs (Intel Xeon).", "Together these used 8.8 vCPU-minutes."]}}